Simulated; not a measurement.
{"formula": "Ti3Nb2Si4", "space_group": "P2_1/c", "property": "Bader charges", "method": {"name": "r²SCAN, with Bader's analysis of the density", "program": "our DFT code", "known_error": "In our tests on over 100 crystals, our DFT code's and VASP's mean charges of an element differed by 0.01 e in the median, and by about 0.3 e at most, in perchlorates, where our DFT code's match a calculation with all the electrons."}, "notes": ["A Bader charge is not an oxidation state: in a salt it's usually smaller, and in an alloy it also counts how the atoms share the space.", "Our own script averages the atoms' charges, and gives any maximum of the density on a bond between two like atoms of a non-metal or metalloid to those atoms.", "Electrons between the atoms, as in an electride, count as an atom's unless the density has a maximum there."], "caution": "The crystal's structure or ground state is in some doubt; see the notes after the results.", "values": {"mean_charges_e": {"Ti": 1.2, "Nb": 0.94, "Si": -1.37}, "mean_basin_volumes_Å3": {"Ti": 10.1, "Nb": 15.6, "Si": 18.6}}, "structure": {"cell": {"a": 6.669, "b": 6.657, "c": 6.479, "beta": 109.17}, "sites": [["Ti", "2a", 0, 0, 0], ["Ti", "4e", 0.25, 0.1777, 0.7554], ["Nb", "4e", 0.3107, 0.672, 0.9421], ["Si", "4e", 0.0118, 0.6267, 0.1314], ["Si", "4e", 0.426, 0.0343, 0.1483]], "relaxed_in": "r²SCAN", "starting_structure": "a calculated one from the Alexandria database"}, "ground_state": {"method": "r²SCAN", "program": "our DFT code", "energy_above_hull_meV_per_atom": 6, "magnetic_order": "none"}, "notes_on_the_results": {"notes": ["The remaining notes are on the crystal's structure and ground state.", "The crystal lies 6 meV per atom above another structure of this formula, one built by analogy with a form of Tb₂Ti₃Si₄, in space group P4_12_12."]}, "run_times": {"this_property": ["Our DFT code, r²SCAN single point with Bader charges (18 atoms, 336 k-points): 26 s on 16 vCPUs (AMD EPYC)."]}}